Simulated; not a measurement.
{"formula": "In2SnSbTe4", "space_group": "P2/m", "property": "orbital make-up of the electronic states", "method": {"name": "r²SCAN+rVV10, with Löwdin's projections of the states", "program": "our DFT code", "known_error": "In our tests on 61 crystals, our DFT code and VASP agreed within 0.05 eV on a centre and 1 point on a share nine times in ten, but another choice of orbitals often changes a share by 10 to 60% of itself, and typically moves a centre by 0.1 eV, or by 0.3 for an early metal's d and 0.7 for a metal's p."}, "notes": ["Our DFT code projects the states on free atoms' orbitals, made orthogonal by Löwdin's method, and our own script averages over energy, so counts and shares are approximate.", "A shell's centre is the mean energy of the middle 80% of its filled states, over all its element's atoms, and its marks are the means around their 10% and 90% points. Its count includes its share of the bonds, so a formally empty shell has one too.", "Energies are from the Fermi level, and states are counted down to −17 eV. A shell may have gaps between its marks, so its centre is a mean and needn't be a level. Weight in a distant band can pull a mark far out, and the centre too.", "Densities of states are of both spins, and are converged to about 5%, except beside narrow peaks and in dips. Those at the Fermi level are averaged over about 0.1 eV, so beside a steep edge they take in its tail.", "The rest of the states lies in shells that aren't named, such as most elements' outer s, or in no orbital, as between the atoms.", "These states are calculated without spin–orbit coupling, which would split In 5p, Sb 5p, Sn 5p and Te 5p."], "values": {"filled_shells": {"In 5s": {"electrons_per_atom": 1.6, "centre_eV": -4.37, "lower_mark_eV": -7.9, "upper_mark_eV": -0.4}, "In 5p": {"electrons_per_atom": 1.5, "centre_eV": null, "lower_mark_eV": null, "upper_mark_eV": -1.2}, "Sn 5s": {"electrons_per_atom": 1.8, "centre_eV": -6.35, "lower_mark_eV": -9.4, "upper_mark_eV": -1.1}, "Sn 5p": {"electrons_per_atom": 2.0, "centre_eV": null, "lower_mark_eV": null, "upper_mark_eV": -1.0}, "Sb 5s": {"electrons_per_atom": 1.9, "centre_eV": -9.13, "lower_mark_eV": -12.5, "upper_mark_eV": -2.6}, "Sb 5p": {"electrons_per_atom": 2.8, "centre_eV": -3.74, "lower_mark_eV": null, "upper_mark_eV": -1.0}, "Te 5s": {"electrons_per_atom": 1.8, "centre_eV": -11.57, "lower_mark_eV": -12.6, "upper_mark_eV": -7.4}, "Te 5p": {"electrons_per_atom": 4.2, "centre_eV": -3.19, "lower_mark_eV": -6.3, "upper_mark_eV": -1.1}}, "states_at_the_fermi_level_per_eV_per_atom": 0.37, "mean_states_per_eV_per_atom_in_ranges_from_the_fermi_level": {"−1.5 to 0 eV": 0.38, "−0.3 to 0 eV": 0.39, "0 to 0.3 eV": 0.33, "0 to 1.5 eV": 0.4}, "shares_at_the_fermi_level_percent": {"Te 5p": 37, "In 5s": 24, "Sb 5p": 10, "Sn 5p": 10, "In 5p": 8, "Te 5s": 4, "Sn 5s": 3, "Sb 5s": 1, "the rest": 3}, "states_at_the_fermi_level_per_eV_per_atom_of_its_element": {"In 5s": 0.34, "In 5p": 0.12, "Sn 5s": 0.099, "Sn 5p": 0.29, "Sb 5s": 0.025, "Sb 5p": 0.3, "Te 5s": 0.026, "Te 5p": 0.27}}, "structure": {"cell": {"a": 7.661, "b": 4.415, "c": 7.712, "beta": 109.12}, "sites": [["In", "1a", 0, 0, 0], ["In", "1e", 0.5, 0.5, 0], ["Sn", "1f", 0, 0.5, 0.5], ["Sb", "1g", 0.5, 0, 0.5], ["Te", "2m", 0.2514, 0, 0.75], ["Te", "2n", 0.254, 0.5, 0.2535]], "relaxed_in": "r²SCAN+rVV10", "starting_structure": "a calculated one from the Alexandria database"}, "ground_state": {"method": "r²SCAN+rVV10", "program": "our DFT code", "energy_above_hull_meV_per_atom": 69, "magnetic_order": "none"}, "notes_on_the_results": {"notes": ["Part of In 5p lies far down, among the s bands, which pull its lower mark down to −12.0 eV, and can pull its centre too, which comes out at −4.87 eV, so neither is given as a value.", "Part of Sn 5p lies far down, among the s bands, which pull its lower mark down to −10.6 eV, and can pull its centre too, which comes out at −3.90 eV, so neither is given as a value.", "Part of Sb 5p lies far down, among the s bands, which pull its lower mark down to −8.6 eV, so that isn't given as a value.", "Within 1.5 eV of the Fermi level the density of states, per eV and atom and averaged over about 0.1 eV, is highest (0.71) at +1.15 eV. Within 1.5 eV of the Fermi level it is lowest (0.078) at +0.50 eV."]}, "run_times": {"this_property": ["Our DFT code, r²SCAN+rVV10 single point with density of states (8 atoms, 200 k-points, 1,215-point k-mesh for the density of states): 43 s on 16 vCPUs (AMD EPYC)."]}}